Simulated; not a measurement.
{"formula": "Zr11Co4In9", "space_group": "Cmmm", "property": "magnetic ground state among collinear orders", "method": {"name": "r²SCAN", "program": "dft", "known_error": "On metals of V to Ni other than oxides and halides in our tests, it told rightly whether a magnet has a net moment or is an antiferromagnet in 82 of 96, made strong magnets' net moments 14% too large on average, and gave moments to 13 of 22 that have no magnetic order. Its competing phases and elements may have used any of our builds. Put on one zero, their energies agreed within 0.13 meV per atom in nine of ten, but about one magnetic run in fifty ended in another state."}, "notes": ["The moments are spins alone, and a site's is that within a sphere whose radius is about 0.4 of its atom's shortest bond.", "r²SCAN puts the magnetic metals Cr, Fe and Co too low in energy beside many of their compounds, so one that has been made can seem unstable, most of all where that element is among its competing phases.", "Plain r²SCAN's moments in the antiferromagnetic metals that we tested were about right where the measured ones are large, but 1 to 2 μB too high where those are about 2 μB or less. Plain r²SCAN also gives moments, small or large, to many metals that have no magnetic order."], "caution": "Some of these results are doubtful; see the notes after them.", "values": {"magnetic_order": "antiferromagnetic", "kind_of_order_is_decided_in_this_method": true, "net_moment_μB_per_formula_unit": 0.0, "site_moments_μB": {"Co": [1.29, -1.29]}, "list_of_orders": [{"order": "spins opposed in none of the Co–Co pairs at 3.31 Å, all at 4.22 Å, all at 4.23 Å and none at 6.74 Å", "energy_meV_per_magnetic_atom": -65}, {"order": "the ground state's order (spins opposed in none of the Co–Co pairs at 3.31 Å, all at 4.22 Å, all at 4.23 Å and all at 6.74 Å)", "energy_meV_per_magnetic_atom": -58}, {"order": "spins opposed in none of the Co–Co pairs at 3.31 Å, none at 4.22 Å, all at 4.23 Å and none at 6.74 Å", "energy_meV_per_magnetic_atom": -37}, {"order": "spins opposed in none of the Co–Co pairs at 3.31 Å, none at 4.22 Å, all at 4.23 Å and all at 6.74 Å", "energy_meV_per_magnetic_atom": -36}, {"order": "parallel spins (1.0 μB on Co)", "energy_meV_per_magnetic_atom": 0}, {"order": "spins opposed in all of the Co–Co pairs at 3.31 Å, none at 4.22 Å, all at 4.23 Å and all at 6.74 Å", "energy_meV_per_magnetic_atom": 7.2}]}, "structure": {"cell": {"a": 14.067, "b": 20.86, "c": 3.276}, "sites": [["Zr", "2a", 0, 0, 0], ["Zr", "4g", 0.3164, 0, 0], ["Zr", "4i", 0, 0.1504, 0], ["Zr", "4i", 0, 0.3752, 0], ["Zr", "8p", 0.2458, 0.1727, 0], ["Co", "8q", 0.1496, 0.3991, 0.5], ["In", "2c", 0.5, 0, 0.5], ["In", "8q", 0.1039, 0.2596, 0.5], ["In", "8q", 0.1503, 0.0716, 0.5]], "relaxed_in": "r²SCAN", "starting_structure": "a calculated one from the Alexandria database"}, "ground_state": {"method": "r²SCAN", "program": "dft", "energy_above_hull_meV_per_atom": 19}, "notes_on_the_results": {"notes": ["By their coarse meshes of k-points, the list's energies can be several meV off.", "Spins are parallel out to 3.28 Å, and opposed in all of the Co–Co pairs at 4.21 Å and in all at 5.33 Å.", "This is the lowest state found from 18 collinear starts. The list's distances and energies, per Co, are from rougher runs with fewer k-points, on the structure relaxed from parallel spins. With the two compared states relaxed and with the full k-points, this state lies 67 meV per Co below parallel spins. The order that is lowest in the list ends 2.4 meV per Co above this one. The list leaves out further states, from −36 up."]}}